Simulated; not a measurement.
{"material": "amorphous Ta₆₄Si₁₉Te₁₇ oxide", "family": "optical oxide films and glasses", "design": {"base": "Ta", "second": "Si", "second_percent": 19, "third": "Te", "third_percent": 17, "fourth": null, "fourth_percent": 0}, "nominal_atomic_percent": {"O": 69.88, "Si": 5.72, "Ta": 19.28, "Te": 5.12}, "method": "One cell of this glass, which learned potentials quenched from the melt and DFT then relaxed. One cell's values scatter about the glass's. Springs kept the hot anions from pairing. So fast a quench leaves more disorder than a real glass has, and the composition may really crystallise or unmix. VASP then calculated the cells in r²SCAN+rVV10 at one k-point, without spin. A cell counts as relaxed if no force is over 0.15 eV/Å. A learned potential proposes how the ions follow a strain or a field, and directions in which it slides are pinned. That can leave one cell's modulus a fifth too high. The moduli are Voigt's averages, an upper bound. Neighbours are counted within 1.32 times the cation's usual distance to its three nearest anions, and their means are over the cations. The mean bond length averages each kind of bond's median. The formation energy is from the elements' crystals and molecules, whose runs had their own cutoff and k-meshes, with no correction. The electrons' responses are plain r²SCAN's. The spectrum is of independent electrons on a finer mesh, with the empty bands raised by HSE06's shift. Tauc's line is fitted where α is 30,000 to 200,000 per cm, and no gap is given where it ends well below the cells' lowest transitions. The index is at 633 nm, from ε∞ in a finite field, with that spectrum's dispersion.", "check_against_measurements": {"summary": "Against measurements on dense films and bulk glasses of oxides and oxynitrides, this method's mean error, and its root-mean-square error in a change, were: density 1% low and 5% (45 cases); Young's modulus 18% low and 21% (29 cases); index 1% high and 3% (34 cases); dielectric constant κ 3% low and 37% (76 cases); Tauc gap 13% low and 23% (31 cases, and 1 with no value). Over amorphous materials of all sorts, they were 1% high and 2% for 50 bond lengths, and 1% high and 13% for 53 coordination numbers. No formation energy or thermal conductivity was compared.", "properties": {"density": {"bar": "met", "least_change_taken_as_resolved": "12%"}, "Young's modulus": {"bar": "missed, with an error in a change of 21% (23% among films), against a bar of 11% and 64% for predicting no change", "least_change_taken_as_resolved": "26%"}, "refractive index": {"bar": "missed, with an error in a change of 4.1% among films, against a bar of 3.5% and 19% for predicting no change", "least_change_taken_as_resolved": "7%"}, "dielectric constant κ": {"bar": "missed, with an error in a change of 37% (45% among films), against a bar of 15% and 90% for predicting no change", "least_change_taken_as_resolved": "57%"}, "Tauc gap": {"bar": "missed, with an error in a change of 23%, against a bar of 9% and 39% for predicting no change", "least_change_taken_as_resolved": "26%"}, "mean bond length": {"bar": "missed, with an error in a change of 2.7% among films, against a bar of 2% and 22% for predicting no change", "least_change_taken_as_resolved": "4%"}, "mean coordination number": {"bar": "missed, with an error in a change of 13% (15% among films), against a bar of 10% and 69% for predicting no change", "least_change_taken_as_resolved": "17%"}}}, "atoms_in_the_cell": {"O": 72, "Si": 6, "Ta": 20, "Te": 5}, "density_g_per_cm3": 5.711, "youngs_modulus_gpa": 61.191, "mean_coordination": 4.935, "mean_bond_length_angstrom": 1.89, "formation_energy_ev_per_atom": -2.726, "static_dielectric_constant": 11.643, "refractive_index": 1.898, "tauc_gap_ev": 4.634, "bulk_modulus_gpa": 41.282, "shear_modulus_gpa": 24.419, "electronic_dielectric_constant": 3.465, "hse06_gap_between_levels_at_gamma_ev": 4.642, "failures": [], "structure_from_the_learned_potential": {"cubic_cell_side_angstrom": 11.753, "positions_angstrom": {"O": [[3.115, 4.887, 5.154], [2.254, 10.365, 10.837], [7.517, 6.926, 8.935], [11.606, 10.096, 7.271], [2.51, 7.305, 3.262], [10.509, 3.577, 4.163], [6.747, 10.554, 11.388], [2.492, 7.662, 11.281], [4.064, 3.463, 7.76], [10.146, 1.763, 1.345], [5.717, 0.672, 4.232], [10.948, 9.406, 1.134], [1.417, 2.883, 8.085], [6.243, 9.225, 7.601], [0.219, 0.156, 0.298], [7.758, 8.093, 4.523], [1.384, 8.294, 5.993], [7.101, 5.386, 11.32], [0.635, 9.888, 3.898], [1.096, 3.21, 5.497], [9.943, 9.212, 3.623], [3.47, 11.685, 3.684], [8.589, 8.977, 10.248], [6.802, 6.687, 6.344], [6.568, 3.921, 6.982], [9.679, 6.606, 11.308], [7.598, 5.485, 2.49], [7.959, 0.62, 2.16], [0.49, 5.528, 10.285], [0.561, 1.86, 3.082], [4.327, 9.197, 0.142], [4.385, 10.485, 9.043], [0.509, 0.341, 5.439], [0.739, 5.973, 1.118], [4.872, 8.526, 2.386], [2.959, 4.279, 11.397], [2.241, 1.713, 0.792], [4.946, 7.935, 9.555], [4.948, 2.391, 11.392], [8.135, 4.824, 5.102], [0.227, 3.408, 0.255], [11.498, 9.896, 9.994], [0.265, 0.46, 8.742], [1.627, 9.243, 1.487], [5.167, 5.633, 8.464], [6.902, 11.402, 8.884], [9.596, 11.141, 8.769], [7.983, 10.755, 4.503], [7.931, 2.972, 3.445], [5.34, 11.21, 1.832], [9.705, 6.26, 3.977], [9.841, 1.007, 4.354], [2.762, 10.772, 6.12], [9.774, 3.958, 10.354], [3.588, 6.27, 1.275], [5.107, 5.64, 3.426], [7.801, 2.415, 0.202], [10.721, 2.174, 6.766], [8.997, 0.174, 11.404], [3.398, 1.978, 5.828], [7.52, 1.893, 5.669], [6.29, 3.448, 9.418], [2.797, 4.043, 2.395], [2.293, 8.322, 8.759], [9.955, 4.612, 1.509], [4.175, 7.529, 6.771], [5.29, 11.609, 6.837], [4.563, 1.967, 2.29], [1.991, 5.504, 7.386], [5.481, 4.21, 1.134], [7.592, 9.446, 2.288], [6.865, 7.968, 0.227]], "Si": [[8.719, 1.221, 0.861], [11.158, 10.798, 8.667], [8.339, 9.384, 3.707], [5.488, 4.098, 8.16], [5.7, 10.666, 8.087], [4.77, 0.511, 2.873]], "Ta": [[7.991, 7.137, 10.733], [10.724, 4.926, 11.463], [6.476, 3.515, 11.275], [0.978, 10.32, 5.723], [4.044, 0.329, 5.498], [0.32, 1.859, 1.23], [3.607, 2.945, 0.915], [8.198, 10.777, 10.112], [3.241, 5.541, 3.395], [3.244, 8.12, 1.542], [3.574, 9.092, 10.063], [5.902, 7.327, 7.892], [8.051, 0.866, 4.081], [0.608, 10.175, 11.666], [9.2, 4.55, 3.188], [1.883, 5.839, 11.5], [2.414, 7.341, 7.19], [11.483, 2.081, 4.835], [2.503, 3.74, 6.67], [6.096, 9.616, 1.117]], "Te": [[11.567, 8.593, 2.736], [6.674, 3.504, 5.118], [6.015, 5.993, 1.693], [11.431, 2.28, 8.483], [8.597, 6.733, 5.583]]}}, "structure_relaxed_by_dft": {"cubic_cell_side_angstrom": 11.749, "positions_angstrom": {"O": [[3.174, 4.843, 5.146], [2.275, 10.355, 10.87], [7.51, 6.87, 8.932], [11.59, 10.113, 7.259], [2.526, 7.281, 3.282], [10.505, 3.592, 4.144], [6.719, 10.498, 11.367], [2.46, 7.667, 11.292], [4.069, 3.424, 7.775], [10.155, 1.747, 1.353], [5.741, 0.677, 4.222], [10.938, 9.405, 1.137], [1.411, 2.861, 8.079], [6.275, 9.229, 7.66], [0.223, 0.145, 0.29], [7.779, 8.111, 4.571], [1.385, 8.306, 5.989], [7.078, 5.413, 11.374], [0.631, 9.886, 3.874], [1.088, 3.232, 5.492], [9.949, 9.225, 3.615], [3.483, 11.682, 3.666], [8.557, 8.969, 10.202], [6.785, 6.686, 6.336], [6.554, 3.958, 6.964], [9.708, 6.637, 11.309], [7.606, 5.54, 2.45], [7.955, 0.631, 2.184], [0.477, 5.527, 10.288], [0.567, 1.857, 3.069], [4.336, 9.141, 0.155], [4.365, 10.465, 9.031], [0.512, 0.349, 5.414], [0.737, 5.952, 1.137], [4.87, 8.511, 2.403], [2.969, 4.266, 11.381], [2.255, 1.697, 0.772], [4.978, 7.926, 9.593], [4.975, 2.371, 11.358], [8.102, 4.836, 5.1], [0.22, 3.395, 0.214], [11.504, 9.901, 9.97], [0.238, 0.487, 8.727], [1.608, 9.223, 1.504], [5.106, 5.644, 8.437], [6.86, 11.462, 8.903], [9.569, 11.144, 8.76], [8.008, 10.764, 4.545], [7.912, 3.005, 3.445], [5.351, 11.2, 1.822], [9.671, 6.278, 4.01], [9.824, 1.043, 4.35], [2.752, 10.766, 6.114], [9.697, 3.988, 10.374], [3.558, 6.252, 1.268], [5.125, 5.609, 3.373], [7.822, 2.394, 0.208], [10.719, 2.164, 6.745], [8.983, 0.13, 11.429], [3.384, 1.977, 5.826], [7.511, 1.949, 5.669], [6.307, 3.505, 9.409], [2.812, 4.007, 2.376], [2.302, 8.282, 8.769], [9.956, 4.617, 1.514], [4.191, 7.571, 6.772], [5.29, 11.575, 6.811], [4.593, 1.965, 2.276], [2.007, 5.497, 7.352], [5.49, 4.19, 1.117], [7.571, 9.459, 2.333], [6.926, 7.957, 0.273]], "Si": [[8.727, 1.204, 0.875], [11.136, 10.816, 8.657], [8.345, 9.394, 3.738], [5.474, 4.111, 8.151], [5.691, 10.679, 8.093], [4.793, 0.508, 2.866]], "Ta": [[8.014, 7.144, 10.723], [10.71, 4.928, 11.467], [6.499, 3.498, 11.267], [0.969, 10.314, 5.711], [4.034, 0.325, 5.488], [0.331, 1.851, 1.213], [3.626, 2.929, 0.896], [8.164, 10.784, 10.102], [3.267, 5.505, 3.386], [3.225, 8.103, 1.57], [3.571, 9.071, 10.068], [5.896, 7.329, 7.903], [8.025, 0.876, 4.099], [0.605, 10.155, 11.656], [9.185, 4.564, 3.198], [1.885, 5.828, 11.505], [2.426, 7.338, 7.172], [11.483, 2.081, 4.818], [2.509, 3.72, 6.666], [6.089, 9.585, 1.137]], "Te": [[11.55, 8.59, 2.736], [6.645, 3.534, 5.111], [6.033, 5.982, 1.618], [11.416, 2.296, 8.457], [8.575, 6.731, 5.611]]}}, "run_times": ["melt and quench on the learned potential PET-MAD-S 1.6 (with VASP's single points, to correct its pressure), 6 runs (96 to 103 atoms): 4,398 to 14,898 s each on 4 vCPUs (AMD EPYC, Intel Xeon).", "r²SCAN+rVV10 relaxation in VASP, 6 runs (96 to 103 atoms): 703 to 2,202 s each on 16 vCPUs (AMD EPYC, Intel Xeon).", "r²SCAN response to a field in VASP, 4 runs (96 to 103 atoms): 2,339 to 4,453 s each on 16 vCPUs (AMD EPYC, Intel Xeon).", "r²SCAN+rVV10 force constants in VASP, 4 runs (96 to 103 atoms): 499 to 1,254 s each on 16 vCPUs (AMD EPYC, Intel Xeon).", "r²SCAN+rVV10 elastic constants in VASP, 6 runs (96 to 103 atoms): 797 to 2,314 s each on 16 vCPUs (AMD EPYC, Intel Xeon).", "HSE06 levels in VASP, 4 runs (96 to 103 atoms): 250 to 337 s each on 16 vCPUs (AMD EPYC, Intel Xeon).", "r²SCAN optical spectrum in VASP, 4 runs (96 to 103 atoms): 526 to 862 s each on 16 vCPUs (AMD EPYC, Intel Xeon)."]}